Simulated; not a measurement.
{"title": "The binding of Mn–Si pairs in Cu", "host": {"structure": "face-centred cubic", "space_group": "Fm-3m (225)", "sites_in_the_supercell": 108, "its_shortest_side_Å": 10.7}, "method": "Plane-wave PAW DFT in VASP 6.6.1, at 0 K and with no zero-point energy, in one periodic supercell of the ideal crystal. The learned potential PET-MAD proposed starts, and r²SCAN relaxed them. PBEsol and RPBE are single points on those structures, scaled to each one's own volume, and might themselves prefer others. All three share r²SCAN's corrections for a denser k-mesh and for elastic images. Relaxations were at a fixed lattice, at 420 eV on a 2×2×2 shifted mesh. The pairs' began shaken, and any symmetry that they nearly ended with was then made exact. The guests' values are from final single points at 500 eV, on a 4×4×4 shifted mesh, with Gaussian smearing of 0.2 eV extrapolated to none. The denser mesh is 6×6×6 shifted, with r²SCAN's density held, so VASP warns of its stress and forces, which aren't used. The potential relaxed 16 placings of the pair, and r²SCAN 3 of those: the nearest few, and the potential's lowest. So a lower form, or a bound one further apart, can have been missed. Alone, Mn was relaxed with spin. The pairs were relaxed with spin, from one set of starting moments. A run with spin began with a few cycles of PBEsol+U, which aren't meant to converge, so that its moments started full. No value has a U.", "definitions": "A binding energy is the total energy of the two lone guests' cells, less that of the pair's cell and the perfect one, so it's positive where they attract. It's corrected for each cell's elastic energy with its periodic images, by point dipoles in an anisotropic continuum, from r²SCAN's stresses and stiffness in all three methods. Each guest is on the site that r²SCAN found lowest for it alone, of those listed as tried, and may shift in a pair. Only the lowest place of each sort is given, and another, such as a second kind of void, can lie within 0.03 eV. The host lacks only the atoms that the guests replace. No further vacancy, antisite or third guest takes part, and nothing precipitates, though any of those may lie far lower. Spins are collinear, with no spin–orbit coupling. A relaxation volume is that by which the free crystal would swell, and a moment is that in the atom's own sphere. A guest's neighbours are the host's atoms up to 0.35 Å beyond its nearest. A lone guest's offset of under 0.1 Å from its site may only be left from a shaken start.", "lab_check": "Pairs of two substitutional guests narrowly missed one of our marks against measurements. For five first-neighbour pairs of In in Cu and Ag, measured by perturbed angular correlation (tabulated by Baumvol et al., Phys. Rev. B 22, 5115), r²SCAN's mean error is 0.032 eV, or 29% of their mean binding, where the mark was 30%. But its mean error in their differences is 78% of the mean difference, where the mark was 70%. The sign is right in those five, and in five of six others of In in Ag (measured by Sternik and Królas). The sixth, In–Mn, attracts in the lab, while r²SCAN finds next to no binding. No other host, and no non-metal guest, was checked.", "known_errors": "The cell's size is probably the largest error. Going from 108 to 256 atoms moved r²SCAN's binding energy of the closest pair by 0.004 eV (2%) for Al–Al in Cu and 0.005 (10%) for Cu–Cu in Al, but by 0.08 (48%) for Ti–O in Al, whose greatest fell by 0.06 (60%). So one of under about 0.1 eV may be the cell's, even where the methods agree. Relaxing at the coarser settings can leave 0.02 eV, which is 20% of a weak binding of 0.1 eV. In five cases, denser meshes moved r²SCAN's by up to 0.024 eV (at most 14% of a case's largest), and the other two methods', with the shared correction, by up to 0.04 (at most 42%). In two, a higher cutoff with harder datasets moved them by up to 0.008 eV (5%). Those tests moved a lone guest's relaxation volume by up to 1.3 Å³ (20%). A harder search with the same potential, from another seed, found no lower pair in 6 of 6 cases. All these tests were in Al or Cu, but for one of the self-consistent mesh in Mo. Halving the smearing moves a binding energy by 0.005 eV on average (5% of a weak one), and by up to 0.025. No second code has repeated these values.", "host's_volume_per_atom_Å³": {"r²SCAN": 11.39, "PBEsol": 11.31, "RPBE": 12.41}, "lone_guests_in_r²SCAN": {"Mn": {"site": "in place of Cu", "neighbours_Å": "12 Cu at 2.56", "off_its_site_Å": 0.0, "Bader_charge": 0.72, "moment_μB": 3.93, "relaxation_volume_Å³": 3.6, "principal_elastic_dipoles_eV": [3.7, 3.7, 3.7]}, "Si": {"site": "in place of Cu", "neighbours_Å": "12 Cu at 2.52", "off_its_site_Å": 0.0, "Bader_charge": 0.11, "principal_elastic_dipoles_eV": [0.8, 0.8, 0.8]}}, "pairs": [{"distance_Å": 2.6, "binding_energy_eV": {"r²SCAN": -0.011, "PBEsol": 0.048, "RPBE": 0.042}, "of_which_the_corrections_eV": {"for_images": 0.001, "to_the_densest_mesh": 0.015}, "r²SCAN": {"their_sites'_distance_Å": 2.53, "shared_neighbours": 4, "host's_largest_move_Å": 0.05, "Mn": {"neighbours_Å": "5 Cu at 2.55, 4 Cu at 2.56, 2 Cu at 2.57", "off_its_site_Å": 0.02, "Bader_charge": 0.7, "moment_μB": 3.84}, "Si": {"neighbours_Å": "1 Cu at 2.46, 4 Cu at 2.50, 2 Cu at 2.52, 4 Cu at 2.56", "off_its_site_Å": 0.06, "Bader_charge": 0.02, "moment_μB": -0.02}}}, {"distance_Å": 3.59, "binding_energy_eV": {"r²SCAN": -0.006, "PBEsol": -0.005, "RPBE": 0.001}, "of_which_the_corrections_eV": {"for_images": 0.001, "to_the_densest_mesh": 0.015}, "r²SCAN": {"their_sites'_distance_Å": 3.57, "shared_neighbours": 4, "host's_largest_move_Å": 0.04, "Mn": {"neighbours_Å": "4 Cu at 2.55, 4 Cu at 2.56, 4 Cu at 2.57", "off_its_site_Å": 0.02, "Bader_charge": 0.72, "moment_μB": 3.94}, "Si": {"neighbours_Å": "8 Cu at 2.52, 4 Cu at 2.53", "off_its_site_Å": 0.01, "Bader_charge": 0.11, "moment_μB": 0.0}}}, {"distance_Å": 4.4, "binding_energy_eV": {"r²SCAN": 0.0, "PBEsol": 0.012, "RPBE": 0.013}, "of_which_the_corrections_eV": {"for_images": 0.001, "to_the_densest_mesh": 0.01}, "r²SCAN": {"their_sites'_distance_Å": 4.37, "shared_neighbours": 2, "host's_largest_move_Å": 0.04, "Mn": {"neighbours_Å": "4 Cu at 2.55, 5 Cu at 2.56, 3 Cu at 2.57", "off_its_site_Å": 0.01, "Bader_charge": 0.72, "moment_μB": 3.92}, "Si": {"neighbours_Å": "7 Cu at 2.51, 4 Cu at 2.52, 1 Cu at 2.53", "off_its_site_Å": 0.02, "Bader_charge": 0.11, "moment_μB": 0.0}}}], "greatest_binding_energy_of_these_eV": {"r²SCAN": 0.0, "PBEsol": 0.048, "RPBE": 0.042}, "the_methods'_agreement": {"the_closest_form": "is within 0.02 eV of no binding in r²SCAN; attracts in PBEsol and RPBE", "each_method's_lowest_form": "is within 0.02 eV of no binding in r²SCAN; attracts in PBEsol and RPBE", "methods_that_prefer_another_form_than_r²SCAN's_by_over_0.02_eV": ["PBEsol", "RPBE"]}, "atoms_near_r²SCAN's_lowest_pair_Å": "Mn 0.00 0.00 0.00; Si 1.80 1.80 -3.59; Cu 3.57 3.57 -3.58; Cu 1.80 3.58 -5.36; Cu 3.58 1.80 -5.36; Cu 1.82 0.01 -1.82; Cu 0.01 1.82 -1.82; Cu 1.79 0.01 -5.36; Cu 0.01 1.79 -5.36; Cu 0.02 3.58 -3.59; Cu 3.58 0.02 -3.59; Cu 1.80 3.58 -1.80; Cu 3.58 1.80 -1.80; Cu 0.01 0.01 -3.57; Cu -1.81 0.00 1.81; Cu 0.00 -1.81 1.81; Cu -1.80 0.00 -1.81; Cu 0.00 -1.80 -1.81; Cu -1.81 -1.81 0.00; Cu -1.80 1.82 -0.01; Cu 1.82 -1.80 -0.01; Cu 1.82 0.00 1.81; Cu 0.00 1.82 1.81; Cu 1.82 1.81 0.02", "run_times": ["a reference's energy against its size, by r²SCAN in VASP (1 atoms): 138 s on 32 vCPUs (AMD EPYC).", "a reference's energy against its size, by PBEsol in VASP (1 atoms): 50 s on 32 vCPUs (AMD EPYC).", "a reference's energy against its size, by RPBE in VASP (1 atoms): 55 s on 32 vCPUs (AMD EPYC).", "a relaxation by r²SCAN at the quick settings, in VASP, 6 runs (108 atoms): 539 to 3,211 s each on 32 vCPUs (AMD EPYC, Intel Xeon).", "the strained host, for its stiffness, by r²SCAN in VASP, 6 runs (1 atoms): 391 to 592 s each on 32 vCPUs (AMD EPYC).", "tests of the perfect cell for a distortion and a moment, by r²SCAN in VASP (108 atoms): 4,659 s on 32 vCPUs (AMD EPYC).", "a single point by r²SCAN at the final settings, and on a denser mesh with its density held, in VASP, 6 runs (108 atoms): 1,331 to 44,276 s each on 32 vCPUs (AMD EPYC, Intel Xeon).", "a search with the learned potential PET-MAD, 3 runs: 33 to 55 s each on 8 vCPUs (AMD EPYC, Intel Xeon).", "a single point by PBEsol at the final settings, in VASP, 6 runs (108 atoms): 366 to 9,139 s each on 32 vCPUs (AMD EPYC, Intel Xeon).", "a single point by RPBE at the final settings, in VASP, 6 runs (108 atoms): 449 to 7,680 s each on 32 vCPUs (AMD EPYC, Intel Xeon)."]}